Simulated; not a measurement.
{"material": "amorphous Zr₇₈Ti₂₂ oxide", "family": "amorphous high-κ oxides", "design": {"base": "Zr", "second": "Ti", "second_percent": 22, "third": null, "third_percent": 0, "fourth": null, "fourth_percent": 0, "nitrogen": 0}, "nominal_atomic_percent": {"O": 66.67, "Ti": 7.33, "Zr": 26.0}, "method": "One cell of this glass, which learned potentials quenched from the melt and DFT then relaxed. One cell's values scatter about the glass's. Springs kept the hot anions from pairing. So fast a quench leaves more disorder than a real glass has, and the composition may really crystallise or unmix. VASP then calculated the cells in r²SCAN+rVV10 at one k-point, without spin. A cell counts as relaxed if no force is over 0.15 eV/Å. A learned potential proposes how the ions follow a strain or a field, and directions in which it slides are pinned. That can leave one cell's modulus a fifth too high. The moduli are Voigt's averages, an upper bound. Neighbours are counted within 1.32 times the cation's usual distance to its three nearest anions, and their means are over the cations. The mean bond length averages each kind of bond's median. The formation energy is from the elements' crystals and molecules, whose runs had their own cutoff and k-meshes, with no correction. The electrons' responses are plain r²SCAN's. The spectrum is of independent electrons on a finer mesh, with the empty bands raised by HSE06's shift. Tauc's line is fitted where α is 30,000 to 200,000 per cm, and no gap is given where it ends well below the cells' lowest transitions. The index is at 633 nm, from ε∞ in a finite field, with that spectrum's dispersion.", "check_against_measurements": {"summary": "Against measurements on dense films and bulk glasses of oxides and oxynitrides, this method's mean error, and its root-mean-square error in a change, were: density 1% low and 5% (45 cases); Young's modulus 18% low and 21% (29 cases); index 1% high and 3% (34 cases); dielectric constant κ 3% low and 37% (76 cases); Tauc gap 13% low and 23% (31 cases, and 1 with no value). Over amorphous materials of all sorts, they were 1% high and 2% for 50 bond lengths, and 1% high and 13% for 53 coordination numbers. No formation energy or thermal conductivity was compared.", "properties": {"density": {"bar": "met", "least_change_taken_as_resolved": "12%"}, "Young's modulus": {"bar": "missed, with an error in a change of 21% (23% among films), against a bar of 11% and 64% for predicting no change", "least_change_taken_as_resolved": "26%"}, "refractive index": {"bar": "missed, with an error in a change of 4.1% among films, against a bar of 3.5% and 19% for predicting no change", "least_change_taken_as_resolved": "7%"}, "dielectric constant κ": {"bar": "missed, with an error in a change of 37% (45% among films), against a bar of 15% and 90% for predicting no change", "least_change_taken_as_resolved": "57%"}, "Tauc gap": {"bar": "missed, with an error in a change of 23%, against a bar of 9% and 39% for predicting no change", "least_change_taken_as_resolved": "26%"}, "mean bond length": {"bar": "missed, with an error in a change of 2.7% among films, against a bar of 2% and 22% for predicting no change", "least_change_taken_as_resolved": "4%"}, "mean coordination number": {"bar": "missed, with an error in a change of 13% (15% among films), against a bar of 10% and 69% for predicting no change", "least_change_taken_as_resolved": "17%"}}}, "known_limit": "In the comparison with measurements, five of nine films with much La or Zr had a calculated κ of 1.6 to 1.8 times the measured one, though two of LaLuO₃ had a third too little. So a rise in κ that comes from adding either may not be real.", "atoms_in_the_cell": {"O": 66, "Ti": 7, "Zr": 26}, "density_g_per_cm3": 5.24, "youngs_modulus_gpa": 137.294, "mean_coordination": 6.394, "mean_bond_length_angstrom": 2.104, "formation_energy_ev_per_atom": -3.577, "static_dielectric_constant": 25.345, "refractive_index": 2.252, "tauc_gap_ev": 4.185, "bulk_modulus_gpa": 133.63, "shear_modulus_gpa": 51.662, "electronic_dielectric_constant": 4.866, "hse06_gap_between_levels_at_gamma_ev": 4.112, "failures": [], "structure_from_the_learned_potential": {"cubic_cell_side_angstrom": 10.607, "positions_angstrom": {"O": [[1.041, 10.222, 8.497], [7.002, 7.347, 10.504], [10.379, 1.67, 3.618], [5.707, 10.355, 6.244], [4.407, 10.063, 3.846], [6.045, 2.863, 6.676], [0.508, 4.61, 8.388], [7.841, 3.489, 10.167], [8.3, 6.322, 6.147], [7.803, 10.063, 9.439], [0.565, 7.307, 8.857], [10.167, 5.094, 1.136], [3.738, 8.625, 1.579], [3.823, 8.636, 6.054], [0.012, 7.223, 6.152], [3.379, 7.277, 3.959], [2.534, 5.21, 0.1], [7.377, 0.88, 1.074], [3.138, 7.899, 9.364], [8.881, 8.939, 7.357], [5.802, 6.736, 3.387], [9.433, 5.744, 3.858], [2.408, 6.796, 6.977], [7.178, 0.69, 4.092], [8.619, 3.47, 3.687], [6.408, 9.012, 1.553], [1.943, 2.49, 7.76], [2.044, 1.524, 5.225], [6.445, 4.627, 4.743], [5.513, 8.476, 8.447], [9.89, 8.216, 0.339], [5.357, 6.744, 6.165], [4.286, 1.201, 1.956], [3.819, 0.397, 7.827], [0.773, 3.858, 4.993], [8.862, 3.716, 6.483], [6.168, 1.832, 9.087], [2.133, 10.555, 0.459], [3.796, 4.411, 2.736], [7.787, 0.835, 7.344], [1.648, 10.548, 2.966], [7.083, 8.451, 4.888], [9.727, 2.646, 1.382], [3.77, 2.188, 10.169], [1.226, 2.523, 10.517], [9.523, 9.77, 4.805], [10.159, 0.044, 10.4], [1.687, 9.733, 5.555], [0.435, 7.87, 3.699], [10.302, 1.074, 6.421], [1.72, 2.817, 2.433], [3.463, 4.391, 5.763], [1.4, 5.55, 2.789], [9.446, 10.574, 2.147], [4.16, 5.702, 8.273], [8.557, 7.822, 2.509], [4.42, 1.96, 4.713], [9.617, 2.313, 8.61], [6.559, 4.789, 8.24], [7.331, 5.397, 1.646], [1.581, 7.585, 1.082], [8.824, 5.643, 9.302], [5.093, 10.401, 10.256], [5.31, 3.891, 0.622], [4.934, 6.477, 0.973], [6.313, 2.558, 2.607]], "Ti": [[8.263, 4.724, 5.066], [0.405, 0.391, 4.83], [6.874, 7.276, 1.953], [4.142, 7.485, 7.618], [3.212, 10.236, 2.136], [5.222, 7.899, 4.797], [5.384, 1.073, 3.558]], "Zr": [[8.355, 1.67, 2.691], [9.546, 0.164, 8.405], [6.782, 5.301, 10.176], [2.373, 1.178, 9.113], [5.945, 10.575, 8.327], [9.395, 7.005, 7.818], [7.525, 2.935, 8.008], [8.344, 9.606, 0.726], [5.84, 4.556, 2.691], [1.062, 8.875, 10.104], [5.727, 1.845, 0.415], [9.868, 3.892, 10.109], [3.099, 6.581, 2.056], [10.462, 6.959, 1.937], [5.054, 8.382, 10.518], [7.699, 10.216, 5.715], [0.526, 1.064, 1.493], [2.684, 3.288, 4.391], [9.198, 7.662, 4.704], [3.556, 0.144, 5.842], [0.297, 3.037, 6.851], [10.536, 3.994, 2.965], [5.234, 4.637, 6.605], [2.066, 5.89, 8.798], [1.839, 7.759, 5.284], [2.971, 3.468, 0.862]]}}, "structure_relaxed_by_dft": {"cubic_cell_side_angstrom": 10.604, "positions_angstrom": {"O": [[1.05, 10.213, 8.495], [7.01, 7.361, 10.509], [10.355, 1.674, 3.615], [5.709, 10.372, 6.234], [4.397, 10.057, 3.848], [6.049, 2.869, 6.659], [0.51, 4.602, 8.371], [7.843, 3.487, 10.159], [8.297, 6.315, 6.141], [7.815, 10.06, 9.429], [0.568, 7.294, 8.854], [10.17, 5.09, 1.135], [3.744, 8.62, 1.582], [3.831, 8.646, 6.06], [0.018, 7.217, 6.143], [3.384, 7.276, 3.964], [2.544, 5.214, 0.103], [7.379, 0.867, 1.063], [3.139, 7.9, 9.367], [8.87, 8.93, 7.334], [5.794, 6.727, 3.384], [9.435, 5.744, 3.851], [2.415, 6.805, 6.977], [7.17, 0.682, 4.086], [8.597, 3.477, 3.669], [6.409, 9.014, 1.56], [1.933, 2.467, 7.764], [2.011, 1.544, 5.239], [6.444, 4.63, 4.744], [5.505, 8.485, 8.447], [9.889, 8.201, 0.332], [5.346, 6.748, 6.164], [4.276, 1.203, 1.966], [3.823, 0.406, 7.826], [0.767, 3.863, 4.984], [8.855, 3.695, 6.472], [6.154, 1.833, 9.082], [2.14, 10.549, 0.465], [3.801, 4.413, 2.739], [7.78, 0.838, 7.344], [1.646, 10.559, 2.971], [7.073, 8.452, 4.882], [9.721, 2.64, 1.369], [3.771, 2.189, 10.177], [1.228, 2.525, 10.509], [9.523, 9.76, 4.787], [10.165, 0.038, 10.4], [1.692, 9.736, 5.544], [0.444, 7.874, 3.694], [10.281, 1.056, 6.415], [1.71, 2.817, 2.443], [3.462, 4.391, 5.771], [1.407, 5.546, 2.788], [9.446, 10.567, 2.15], [4.159, 5.705, 8.28], [8.562, 7.825, 2.518], [4.394, 1.952, 4.714], [9.616, 2.306, 8.605], [6.552, 4.786, 8.238], [7.336, 5.406, 1.649], [1.586, 7.578, 1.083], [8.819, 5.639, 9.29], [5.092, 10.403, 10.268], [5.316, 3.898, 0.625], [4.947, 6.474, 0.97], [6.304, 2.548, 2.605]], "Ti": [[8.263, 4.716, 5.064], [0.411, 0.392, 4.821], [6.872, 7.284, 1.965], [4.131, 7.494, 7.619], [3.207, 10.233, 2.13], [5.219, 7.906, 4.797], [5.38, 1.072, 3.567]], "Zr": [[8.346, 1.666, 2.683], [9.55, 0.169, 8.403], [6.782, 5.302, 10.182], [2.376, 1.171, 9.126], [5.941, 10.573, 8.323], [9.393, 6.997, 7.811], [7.518, 2.929, 8.007], [8.35, 9.593, 0.719], [5.851, 4.556, 2.696], [1.061, 8.856, 10.102], [5.728, 1.842, 0.415], [9.874, 3.886, 10.112], [3.104, 6.577, 2.056], [10.462, 6.95, 1.945], [5.062, 8.382, 10.518], [7.711, 10.222, 5.715], [0.518, 1.061, 1.495], [2.687, 3.301, 4.386], [9.193, 7.662, 4.7], [3.55, 0.16, 5.847], [0.294, 3.023, 6.844], [10.523, 3.99, 2.968], [5.24, 4.651, 6.61], [2.072, 5.88, 8.792], [1.838, 7.759, 5.278], [2.966, 3.469, 0.87]]}}, "run_times": ["melt and quench on the learned potential PET-MAD-S 1.6 (with VASP's single points, to correct its pressure), 6 runs (99 to 102 atoms): 4,919 to 7,492 s each on 4 vCPUs (AMD EPYC, Intel Xeon).", "r²SCAN+rVV10 relaxation in VASP, 6 runs (99 to 102 atoms): 416 to 1,902 s each on 16 vCPUs (AMD EPYC, Intel Xeon).", "r²SCAN response to a field in VASP, 4 runs (99 to 102 atoms): 1,101 to 2,874 s each on 16 vCPUs (AMD EPYC, Intel Xeon).", "r²SCAN+rVV10 force constants in VASP, 4 runs (99 to 102 atoms): 539 to 2,205 s each on 16 vCPUs (AMD EPYC, Intel Xeon).", "r²SCAN+rVV10 elastic constants in VASP, 6 runs (99 to 102 atoms): 1,248 to 4,019 s each on 16 vCPUs (AMD EPYC, Intel Xeon).", "HSE06 levels in VASP, 4 runs (99 to 102 atoms): 237 to 352 s each on 16 vCPUs (AMD EPYC, Intel Xeon).", "r²SCAN optical spectrum in VASP, 4 runs (99 to 102 atoms): 729 to 1,103 s each on 16 vCPUs (AMD EPYC, Intel Xeon)."]}